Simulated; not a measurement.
{"formula": "CsCrOsO6", "space_group": "P312", "property": "Bader charges", "method": {"name": "r²SCAN, with Bader's analysis of the density", "program": "our DFT code", "known_error": "In our tests on over 100 crystals, our DFT code's and VASP's mean charges of an element differed by 0.01 e in the median, and by about 0.3 e at most, in perchlorates, where our DFT code's match a calculation with all the electrons."}, "notes": ["A Bader charge is not an oxidation state: in a salt it's usually smaller, and in an alloy it also counts how the atoms share the space.", "Our own script averages the atoms' charges, and gives any maximum of the density on a bond between two like atoms of a non-metal or metalloid to those atoms.", "The values leave out spin–orbit coupling.", "The remaining notes are on the crystal's structure and ground state.", "r²SCAN can choose the wrong magnetic order, or give one to a crystal that really has none."], "caution": "The crystal's structure or ground state is in some doubt; see the notes after the results.", "values": {"mean_charges_e": {"Cs": 0.93, "Cr": 1.98, "Os": 2.81, "O": -0.95}, "mean_basin_volumes_Å3": {"Cs": 36.6, "Cr": 7.2, "Os": 9.4, "O": 15.0}}, "structure": {"cell": {"a": 5.125, "c": 6.635}, "sites": [["Cs", "1a", 0, 0, 0], ["Cr", "1d", "1/3", "2/3", 0.5], ["Os", "1f", "2/3", "1/3", 0.5], ["O", "6l", 0.3974, 0.0084, 0.6577]], "relaxed_in": "r²SCAN", "starting_structure": "a calculated one from the Alexandria database"}, "ground_state": {"method": "r²SCAN", "program": "our DFT code", "energy_above_hull_meV_per_atom": 108, "magnetic_order": "antiferromagnetic", "kind_of_order_is_decided_in_this_method": false}, "notes_on_the_results": {"notes": ["The basins leave out 5% of the cell, where the density is under 0.001 electrons per bohr³.", "The remaining notes are on the crystal's structure and ground state.", "The magnetic order is undecided, since the states that were compared may fill their orbitals differently.", "In its magnetic order, a distortion shifts atoms by up to 0.02 Å, which is averaged out in the structure that is given.", "The ground state's band edges weren't searched for again with spin–orbit coupling, so its gap with that may be too wide.", "Without a U, the gap in r²SCAN of a compound with moments on an open d shell can be several times too narrow."]}, "run_times": {"this_property": ["Our DFT code, r²SCAN single point with Bader charges (36 atoms, 75 k-points, spin-polarised): 3.9 min on 16 vCPUs (Intel Xeon)."]}}